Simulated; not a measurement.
{"title": "CH₂F₂ breaking its C–F bond, on bare GaP(110)", "sort": "an etchant's dissociation", "process": "chemical etching, by neutral molecules or atoms in a vacuum, with no ions, light or solvent", "equation": "the surface + CH₂F₂(g) → CH₂F (on 1 P) + F (on 1 Ga)", "notation": "A star marks an atom that is bound to the rest of the solid, a dot a dangling bond, and (g) one molecule or atom in the gas.", "surface": "bare GaP(110).", "molecules": ["CH₂F₂, difluoromethane"], "series": [{"series": "A molecule breaks one of its bonds on a bare surface (the surface: bare GaP(110))", "what_changes": "the etchant", "here": "CH₂F₂"}, {"series": "A molecule breaks one of its bonds on a bare surface (the etchant: CH₂F₂)", "what_changes": "the surface and its site", "here": "bare GaP(110)"}], "method": {"slab": "The slab was cut from the bulk crystal, with 5 atomic layers and a bare, relaxed back. The lowest 2 are held. For this record DFT relaxed all but the 24 held atoms of the slab's 60 (Ga₃₀P₃₀), in a periodic cell of 11.53 by 10.87 Å at 90° (1.25 nm²) that is 25 Å high.", "dft": "Plane-wave PAW DFT in our DFT code, with a cutoff of 570 eV (around which the plane waves fade out), a 2×2 mesh of k-points shifted from Γ by 0.5 and 0.5 of a step, Gaussian smearing of 0.01 eV and a dipole correction. Each gas is one molecule in a box, at the same cutoff. Structures were converged on r²SCAN+rVV10's own forces, to 0.03 eV/Å unless a doubt says otherwise, by our optimiser, in which a learned potential only chooses the next point. Each energy is then a single point with a search for lower electronic states, magnetic ones included. The values in HSE06-D3(BJ), rev-vdW-DF2, RPBE and ωB97M-V are such single points on r²SCAN+rVV10's structures, and not those methods' own minima or saddles. RPBE has no dispersion term, so can put a state that dispersion binds, as it does a large adsorbed molecule, far too high. VASP 6.6.1 repeated r²SCAN+rVV10's single points, with its own PAW datasets and a cutoff of 600 eV.", "search": "Paths were searched with the potential PET-MAD (PET-MAD-S 1.6, learned from r²SCAN without spin), with D3(BJ) added. From 4 choices of reacting atoms it relaxed 107 poses with the bonds half made, tried to climb from 16 of them to saddles, and drove the bonds from 10 other starts, and found 22 paths, repeats included. The choices were of these sorts: with only F drawn to Ga; with F drawn to Ga and C to P; with F drawn to Ga and C to Ga. 3 of the lowest paths were then tried in DFT. The record gives one that runs downhill from the gas if there is one, and otherwise the lowest, preferring those without side reactions. Each saddle has a negative curvature in DFT, and was followed down on both sides. A lower path, or another reaction altogether, may exist. Any barrier between the gas and the path's start wasn't searched for in DFT. Beside those counts, a second search from 40 new starts, with another learned potential, offered DFT no further path. The lowest product was sought from poses of the whole gas, and then by 435 relaxations in another learned potential, with the fragments set down at random sites or as in like cases' products. DFT relaxed 4 of the forms that those searches gave. The times that are listed leave out those searches' runs on the potentials.", "zero_point_terms": "They are harmonic, from the vibrations of 13 atoms at and around the reacting bonds, with all the others held.", "warnings": "The optimiser's points go through the program's interface for dynamics, which can warn of a trajectory's energy whenever the search jumps to an unrelated structure. A real change of electronic state at a given structure shows against its single point, and is then listed as a doubt."}, "known_errors": ["This sort of step hasn't been checked against measurements. Where 17 saddles from the same search were set against experiments, mostly for small molecules on silicon and metals, r²SCAN+rVV10's energy from the gas was off by 0.38 eV on average (70% of their mean size), and too low in 16.", "In a random 44 steps with a whole barrier, a harder search from another seed moved that by a mean 0.04 eV (3%), and lowered no highest saddle by over 0.05 eV, but in two it found only a barrier 0.3 or 0.5 eV (5 or 48%) higher. Of eight with a partial or stray path, it lowered one by 1.05 eV (75% of those barriers' mean). Of 11 with no barrier, it gave a saddle in one. ", "Energies are electronic ones, extrapolated to no smearing, with no zero-point, thermal or entropy terms and no spin–orbit coupling. They hold for this slab and coverage, and the slab's size wasn't varied for this case.", "The usual search tries only some starts, at nearby pairs of sites, so for a dissociation it can miss a much easier route, such as an attack from another side or by a farther atom."], "reacting_bonds": {"mechanism_searched": "One C–F bond parts. The halves were drawn towards open atoms of the surface, but are free to end anywhere, or to part further.", "site_and_mechanism": "with F drawn to Ga and C to P", "bonds_to_break": ["F64–C61"], "pairs_that_the_search_drew_together": ["Ga49–F64", "P56–C61"]}, "outcome": "One saddle was found on the path. The lowest product found with no other bond of the gas parted is another form of CH₂F (on 1 P) + F (on 1 Ga).", "values": [{"quantity": "barrier", "definition": "The energy of the saddle less that of the path's start.", "eV": {"r²SCAN+rVV10": 0.83, "HSE06-D3(BJ)": 1.02, "rev-vdW-DF2": 0.84, "RPBE": 1.07, "ωB97M-V": 1.11, "r²SCAN+rVV10 in VASP": 0.85}, "agreement": "The slab's 4 methods with dispersion span 0.28 eV, or 34% of r²SCAN+rVV10's value.", "zero_point_term_to_add_eV": {"r²SCAN+rVV10": -0.04}}, {"quantity": "saddle's energy from the gas", "definition": "The energy of the saddle less that of the reactants apart. It's negative where the saddle lies below the gas's level.", "eV": {"r²SCAN+rVV10": 0.42, "HSE06-D3(BJ)": 0.67, "rev-vdW-DF2": 0.54, "RPBE": 1.18, "ωB97M-V": 0.69, "r²SCAN+rVV10 in VASP": 0.44}, "agreement": "The slab's 4 methods with dispersion agree on the sign, and span 0.27 eV, or 64% of r²SCAN+rVV10's value. RPBE, without dispersion, has the same sign as r²SCAN+rVV10.", "zero_point_term_to_add_eV": {"r²SCAN+rVV10": -0.01}}, {"quantity": "reverse barrier", "definition": "The energy of the saddle less that of the path's end.", "eV": {"r²SCAN+rVV10": 1.75, "HSE06-D3(BJ)": 1.92, "rev-vdW-DF2": 1.73, "RPBE": 1.85, "ωB97M-V": 1.96, "r²SCAN+rVV10 in VASP": 1.76}, "agreement": "The slab's 4 methods with dispersion span 0.23 eV, or 13% of r²SCAN+rVV10's value.", "zero_point_term_to_add_eV": {"r²SCAN+rVV10": -0.01}}, {"quantity": "largest rise", "definition": "Each method's own largest rise from one state to a later one, between the reactants and the products, among the states that it calculated. In r²SCAN+rVV10 it's from the path's start to the saddle.", "eV": {"r²SCAN+rVV10": 0.83, "HSE06-D3(BJ)": 1.02, "rev-vdW-DF2": 0.84, "RPBE": 1.18, "ωB97M-V": 1.11, "r²SCAN+rVV10 in VASP": 0.85}, "agreement": "The slab's 4 methods with dispersion span 0.28 eV, or 34% of r²SCAN+rVV10's value.", "zero_point_term_to_add_eV": {"r²SCAN+rVV10": -0.04}}, {"quantity": "adsorption energy", "definition": "The energy of the path's start less that of the reactants apart. It's negative where the gas binds, before it reacts. Only places near the reacting sites were searched.", "eV": {"r²SCAN+rVV10": -0.41, "HSE06-D3(BJ)": -0.35, "rev-vdW-DF2": -0.3, "RPBE": 0.1, "ωB97M-V": -0.42, "r²SCAN+rVV10 in VASP": -0.41}, "agreement": "The slab's 4 methods with dispersion agree on the sign, and span 0.12 eV, or 29% of r²SCAN+rVV10's value. RPBE, without dispersion, has the opposite sign to r²SCAN+rVV10.", "zero_point_term_to_add_eV": {"r²SCAN+rVV10": 0.03}}, {"quantity": "reaction energy", "definition": "The energy of the path's end less that of the reactants apart. It's negative where the step releases energy. The product is the minimum in which this path ends, and may not be the lowest.", "eV": {"r²SCAN+rVV10": -1.33, "HSE06-D3(BJ)": -1.24, "rev-vdW-DF2": -1.18, "RPBE": -0.68, "ωB97M-V": -1.27, "r²SCAN+rVV10 in VASP": -1.32}, "agreement": "The slab's 4 methods with dispersion agree on the sign, and span 0.15 eV, or 11% of r²SCAN+rVV10's value. RPBE, without dispersion, has the same sign as r²SCAN+rVV10.", "zero_point_term_to_add_eV": {"r²SCAN+rVV10": -0.01}}, {"quantity": "reaction energy to the lowest product found", "definition": "The energy of the same bond's splitting, to the lowest product of a separate search over sites and conformers, which a learned potential proposed and DFT relaxed. No path to that product was calculated. This case's series take this value. In it C61 is bonded to H62, H63, F65 and P55; F64 is bonded to Ga49.", "eV": {"r²SCAN+rVV10": -1.58, "HSE06-D3(BJ)": -1.47, "rev-vdW-DF2": -1.39, "RPBE": -0.86, "ωB97M-V": -1.55, "r²SCAN+rVV10 in VASP": -1.56}, "agreement": "The slab's 4 methods with dispersion agree on the sign, and span 0.19 eV, or 12% of r²SCAN+rVV10's value. RPBE, without dispersion, has the same sign as r²SCAN+rVV10."}], "rate_constants": {"about": "log₁₀ of rates in s⁻¹ over one saddle at one site, by harmonic transition-state theory. Each takes its method's energies, and r²SCAN+rVV10's quantum vibrations of the atoms that the zero-point terms cover, with those under 50 cm⁻¹ raised to that. The spread is that of the methods with dispersion. It isn't the whole error, since tunnelling, other paths, anharmonic motion and the other atoms' entropy are left out. None is given where a barrier is too low for the theory, or from a molecule that the method binds by under 3kT. They haven't been checked against measurements, and aren't rates of growth or etching.", "tables": [{"of": "From the gas over the saddle. It's for a free site and an ideal gas at 1 Torr, and holds while adsorbed molecules mostly desorb again. None is given where they would mostly fill the site.", "rates": [{"celsius": 25, "log10_per_second": {"r²SCAN+rVV10": -6.1, "HSE06-D3(BJ)": -10.4, "rev-vdW-DF2": -8.2, "RPBE": -18.9, "ωB97M-V": -10.6}, "spread_in_decades": 4.5}, {"celsius": 250, "log10_per_second": {"r²SCAN+rVV10": -2.9, "HSE06-D3(BJ)": -5.3, "rev-vdW-DF2": -4.0, "RPBE": -10.1, "ωB97M-V": -5.4}, "spread_in_decades": 2.5}, {"celsius": 600, "log10_per_second": {"r²SCAN+rVV10": -0.9, "HSE06-D3(BJ)": -2.3, "rev-vdW-DF2": -1.6, "RPBE": -5.2, "ωB97M-V": -2.4}, "spread_in_decades": 1.5}]}, {"of": "From the path's start over the saddle. The molecule can desorb instead, so this doesn't rank gases by how readily they react.", "rates": [{"celsius": 25, "log10_per_second": {"r²SCAN+rVV10": -1.7, "HSE06-D3(BJ)": -4.9, "rev-vdW-DF2": -1.9, "RPBE": null, "ωB97M-V": -6.4}, "spread_in_decades": 4.7}, {"celsius": 250, "log10_per_second": {"r²SCAN+rVV10": 4.0, "HSE06-D3(BJ)": 2.2, "rev-vdW-DF2": 4.0, "RPBE": null, "ωB97M-V": 1.4}, "spread_in_decades": 2.6}, {"celsius": 600, "log10_per_second": {"r²SCAN+rVV10": 7.2, "HSE06-D3(BJ)": 6.1, "rev-vdW-DF2": 7.1, "RPBE": null, "ωB97M-V": 5.5}, "spread_in_decades": 1.7}]}, {"of": "Backwards from the path's end over the saddle.", "rates": [{"celsius": 25, "log10_per_second": {"r²SCAN+rVV10": -17.2, "HSE06-D3(BJ)": -20.0, "rev-vdW-DF2": -16.8, "RPBE": -18.9, "ωB97M-V": -20.7}, "spread_in_decades": 3.9}, {"celsius": 250, "log10_per_second": {"r²SCAN+rVV10": -4.5, "HSE06-D3(BJ)": -6.0, "rev-vdW-DF2": -4.2, "RPBE": -5.4, "ωB97M-V": -6.4}, "spread_in_decades": 2.2}, {"celsius": 600, "log10_per_second": {"r²SCAN+rVV10": 2.3, "HSE06-D3(BJ)": 1.4, "rev-vdW-DF2": 2.5, "RPBE": 1.8, "ωB97M-V": 1.2}, "spread_in_decades": 1.3}]}]}, "states": {"about": "All of these are r²SCAN+rVV10's, unless a key names another method. An atom's number is its place in the cell, and a bonded neighbour is any atom within about 1.3 times the sum of the covalent radii, which at a saddle can be a mere contact. Energies count from the surface before the step, with any arriving gas far away. An imaginary wavenumber is from DFT's curvature along a direction that the optimiser's model gave, so its size is a lower limit. Stiff vibrations are the harmonic ones above 1300 cm⁻¹, of the atoms around the reacting bonds alone. A slab's gap and edges are those of the whole thin slab at its k-points, surface states and underside included, so they aren't the material's own. Those points omit Γ, so they can overstate even the slab's gap, and serve only to compare states. Where a molecule has no bound empty level, its LUMO is a state of its box. The dipole is the whole cell's, and is positive where its positive end is on top.", "in_order": [{"state": "the surface before the step", "is": "a minimum", "bonded_neighbours_Å": {"Ga49": "P59 2.31, P55 2.31, P43 2.32", "P56": "Ga52 2.31, Ga50 2.31, Ga39 2.37"}, "bader_charges_e": {"Ga49": 0.84, "P56": -0.8}, "gap_eV": {"r²SCAN+rVV10": 1.84, "HSE06-D3(BJ)": 2.26}, "band_edges_from_the_vacuum_eV": {"r²SCAN+rVV10": {"highest_filled": -5.87, "lowest_empty": -4.03}, "HSE06-D3(BJ)": {"highest_filled": -6.09, "lowest_empty": -3.83}}, "dipole_e_Å": 0.0}, {"state": "the arriving gas", "is": "a molecule of CH₂F₂", "lengths_Å": {"F64–C61": 1.36}, "stiff_vibrations_per_cm": [1451, 1527, 3032, 3103], "bonded_neighbours_Å": {"C61": "H63 1.09, H62 1.09, F64 1.36, F65 1.36", "F64": "C61 1.36"}, "bader_charges_e": {"C61": 1.25, "F64": -0.67}, "homo_lumo_gap_eV": {"r²SCAN+rVV10": 8.46, "HSE06-D3(BJ)": 9.2}}, {"state": "the path's start", "is": "a minimum", "energy_eV": -0.41, "lengths_Å": {"F64–C61": 1.4, "Ga49–F64": 2.33, "P56–C61": 3.65}, "stiff_vibrations_per_cm": [1436, 1502, 3061, 3152], "bonded_neighbours_Å": {"Ga49": "P59 2.32, P55 2.33, P43 2.33, F64 2.33", "P56": "Ga52 2.31, Ga50 2.31, Ga39 2.38", "C61": "H63 1.09, H62 1.09, F65 1.34, F64 1.40", "F64": "C61 1.40, Ga49 2.33"}, "bader_charges_e": {"Ga49": 0.94, "P56": -0.84, "C61": 1.19, "F64": -0.69, "sum over the atoms from the gas": -0.02}, "gap_eV": {"r²SCAN+rVV10": 1.85, "HSE06-D3(BJ)": 2.27}, "dipole_e_Å": 0.15}, {"state": "the saddle", "is": "a saddle", "energy_eV": 0.42, "lengths_Å": {"F64–C61": 1.85, "Ga49–F64": 1.93, "P56–C61": 2.58}, "imaginary_wavenumber_per_cm": 446, "stiff_vibrations_per_cm": [1463, 3104, 3295], "bonded_neighbours_Å": {"Ga49": "F64 1.93, P59 2.33, P55 2.35, P43 2.40", "P56": "Ga52 2.32, Ga50 2.32, Ga39 2.41", "C61": "H62 1.08, H63 1.08, F65 1.29", "F64": "Ga49 1.93"}, "bader_charges_e": {"Ga49": 1.09, "P56": -0.82, "C61": 0.86, "F64": -0.67, "sum over the atoms from the gas": -0.21}, "gap_eV": {"r²SCAN+rVV10": 1.84, "HSE06-D3(BJ)": 2.26}, "dipole_e_Å": -0.02}, {"state": "the path's end", "is": "a minimum", "energy_eV": -1.33, "lengths_Å": {"F64–C61": 3.01, "Ga49–F64": 1.8, "P56–C61": 1.86}, "stiff_vibrations_per_cm": [1321, 1459, 3015, 3102], "bonded_neighbours_Å": {"Ga49": "F64 1.80, P59 2.36, P55 2.37, P43 2.39", "P56": "C61 1.86, Ga52 2.35, Ga50 2.36, Ga39 2.42", "C61": "H63 1.09, H62 1.09, F65 1.39, P56 1.86", "F64": "Ga49 1.80"}, "bader_charges_e": {"Ga49": 1.21, "P56": -0.14, "C61": 0.08, "F64": -0.77, "sum over the atoms from the gas": -1.16}, "gap_eV": {"r²SCAN+rVV10": 1.79, "HSE06-D3(BJ)": 2.23}, "dipole_e_Å": -0.24}]}, "structures": {"about": "Positions in Å of the reacting groups and the atoms that hold them, with the vacuum along +z. The minima and saddles are r²SCAN+rVV10's. The slab is periodic in its plane, so two bonded atoms may be printed a cell apart.", "the path's start": "Ga39 5.76 -2.73 12.03; P43 3.84 -1.37 11.97; Ga49 3.84 0.33 13.56; Ga50 3.84 -5.07 13.48; Ga52 7.70 -5.07 13.48; P55 5.77 1.51 14.10; P56 5.77 -3.95 14.08; P59 1.92 1.52 14.09; C61 4.70 -1.33 16.39; H62 5.68 -1.14 15.95; H63 4.56 -2.35 16.74; F64 3.75 -1.12 15.38; F65 4.45 -0.45 17.37", "the saddle": "Ga39 5.74 -2.73 12.01; P43 3.85 -1.32 12.06; Ga49 3.80 0.35 13.80; Ga50 3.80 -5.17 13.44; Ga52 7.79 -5.13 13.47; P55 5.78 1.58 14.09; P56 5.78 -4.10 13.99; P59 1.87 1.61 14.09; C61 4.81 -2.13 15.35; H62 5.59 -1.58 14.84; H63 3.95 -2.60 14.91; F64 3.78 -0.59 15.48; F65 5.03 -2.37 16.61", "the path's end": "Ga39 5.74 -2.64 11.92; P43 3.83 -1.31 11.99; Ga49 3.84 0.18 13.86; Ga50 3.67 -5.18 13.49; Ga52 7.86 -5.19 13.45; P55 5.76 1.54 14.12; P56 5.77 -4.16 13.80; P59 1.93 1.54 14.11; C61 5.91 -3.20 15.39; H62 6.74 -2.49 15.30; H63 4.98 -2.66 15.60; F64 3.84 -1.02 15.20; F65 6.19 -4.09 16.41"}, "run_times": ["search for the step's paths with the learned potential PET-MAD and D3(BJ) (65 atoms): 493 s on 16 vCPUs (Intel Xeon).", "starts for a second search with the learned potential PET-MAD and D3(BJ) (65 atoms): 112 s on 8 vCPUs (Intel Xeon).", "searches for saddles and their ends with a learned potential, and not DFT (65 atoms): 73 s on one shared H100.", "r²SCAN+rVV10 relaxation in our DFT code, with the learned potential PET-MAD choosing the steps, 6 runs (60 to 65 atoms): 58 to 112 s each on 16 vCPUs (AMD EPYC 9755, Intel Xeon, Intel Xeon 6975P-C).", "r²SCAN+rVV10 single point in our DFT code, with a search for lower electronic states, 9 runs (60 to 65 atoms): 89 to 231 s each on 16 vCPUs (AMD EPYC, AMD EPYC 9755, Intel Xeon, Intel Xeon 6975P-C).", "r²SCAN+rVV10 relaxation of a molecule in our DFT code, with the learned potential PET-MAD choosing the steps (5 atoms): 29 s on 8 vCPUs (AMD EPYC).", "r²SCAN+rVV10 single point of a molecule in our DFT code, with a search for lower electronic states (5 atoms): 26 s on 8 vCPUs (AMD EPYC).", "r²SCAN+rVV10 search for saddles and their ends in our DFT code, with the learned potential PET-MAD choosing the steps (65 atoms): 692 s on 16 vCPUs (AMD EPYC).", "rev-vdW-DF2 single point in our DFT code, with a search for lower electronic states, 2 runs (60 to 65 atoms): 124 to 171 s each on 16 vCPUs (AMD EPYC 9755, Intel Xeon).", "RPBE single point in our DFT code, with a search for lower electronic states, 2 runs (60 to 65 atoms): 47 to 107 s each on 16 vCPUs (AMD EPYC, AMD EPYC 9755).", "HSE06-D3(BJ) single point in our DFT code, with a search for lower electronic states, 2 runs (60 to 65 atoms): 18 to 22 s each on one H100.", "ωB97M-V single point in our DFT code, with a search for lower electronic states, 2 runs (60 to 65 atoms): 47 to 54 s each on one H100.", "rev-vdW-DF2 single point of a molecule in our DFT code, with a search for lower electronic states (5 atoms): 11 s on 8 vCPUs (AMD EPYC).", "RPBE single point of a molecule in our DFT code, with a search for lower electronic states (5 atoms): 7 s on 8 vCPUs (AMD EPYC).", "HSE06-D3(BJ) single point of a molecule in our DFT code, with a search for lower electronic states (5 atoms): 12 s on 8 vCPUs (AMD EPYC).", "ωB97M-V single point of a molecule in our DFT code, with a search for lower electronic states (5 atoms): 35 s on 8 vCPUs (AMD EPYC).", "rev-vdW-DF2 single points on 3 structures in our DFT code, with a search for lower electronic states (65 atoms): 544 s on 16 vCPUs (Intel Xeon).", "RPBE single points on 3 structures in our DFT code, with a search for lower electronic states (65 atoms): 247 s on 16 vCPUs (Intel Xeon).", "HSE06-D3(BJ) single points on 3 structures in our DFT code, with a search for lower electronic states (65 atoms): 63 s on one H100.", "ωB97M-V single points on 3 structures in our DFT code, with a search for lower electronic states (65 atoms): 160 s on one H100.", "r²SCAN+rVV10 force constants by finite differences in our DFT code, 4 runs (60 to 65 atoms): 416 to 2,628 s each on 16 vCPUs (AMD EPYC, Intel Xeon).", "r²SCAN+rVV10 force constants by finite differences in our DFT code (5 atoms): 101 s on 8 vCPUs (AMD EPYC)."]}